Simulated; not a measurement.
{"material": "amorphous Al₀.₉Sc₀.₁O₁.₅ on GaN", "family": "amorphous insulators on GaN and silicon carbide", "design": {"channel": "GaN", "host": "Al", "guest": "Sc", "share": 0.1, "nitrogen": 0}, "what": "one periodic stack of amorphous Al₀.₉Sc₀.₁O₁.₅ and GaN(0001), with two interfaces", "formula": "Al45Ga120Sc5H18N120O84", "method": "Quenched from the melt with the learned potential PET-MAD, and partly relaxed in r²SCAN with the channel's inner planes held. The barriers use this stack's line-up, HSE06 edges for the channel, and dielectric-dependent PBE0 edges for the vibrating glass. The channel is two mirrored halves, whose backs are capped with hydrogen and face each other across a gap.", "check_against_measurements": {"summary": "Barriers for holes were compared with 18 photoemission values from three groups, mostly of simple oxides on GaN. A change of insulator within one group's values was 0.63 eV off, against 1.03 eV for predicting no change, but among the metal oxides alone it was hardly better than predicting no change. Barriers for electrons failed the same check (1.6 eV off, no better than no change), and oxynitrides, the interface's own dipole and the other properties are unchecked.", "properties": {"barrier for holes": {"bar": "missed, with an error in a change of 0.63 eV, where 0.5 was allowed and predicting no change gives 1.03", "least_change_taken_as_resolved": "0.65 eV"}}, "failed": {"barrier for electrons": "an error in a change of 1.63 eV, against a bar of 0.50 and 1.60 for predicting no change"}}, "known_limit": "Against 12 measured cases on GaN and SiC, ten of this method's conduction edges were within about 0.8 eV, as often high as low. MgO's was about 3 eV too low, and that of an oxide of Al and Ti 1.5 eV too high. So a change in the barrier for electrons between insulators was no better than predicting none.", "caveats": ["By our own rule, a cell is partly crystallised if its cations' strongest Bragg peak is over half a perfect crystal's. Glassy ones have 0.15 to 0.4 of it, and some lie between.", "The hybrid's gaps of these glasses can miss those of real films by about 2 eV either way. Silica's is 9.9 eV against a measured 8.9 (Afanas'ev and Stesmans, 2000), and MgO's barriers on GaN are 2.3 eV for holes and 0.1 for electrons, against a measured 1.2 and 2.8 (Supardan and colleagues, 2019)."], "against_photoemission": "This very pair wasn't compared. In the check's Al₂O₃ on GaN, the insulator's conduction edge over the channel's valence edge is 0.13 eV above the median of 3 series of measurements (whose values span 0.8 eV), and the barrier for holes is within 0.1 eV of the median of 2 series of measurements (whose values span 0.8 eV). This design may miss by another amount.", "quench_ps": 13.8, "partly_crystallised": false, "strongest_bragg_peak_of_the_cations": 0.207, "barriers_ev": {"electrons": 2.591, "holes": 1.255}, "r2scan_gap_at_one_k_point_ev": 2.147, "largest_force_left_ev_angstrom": 0.054, "structure_from_learned_potential": {"lattice_angstrom": [[9.567, 5.524, 0.0], [-9.567, 5.524, 0.0], [0.0, 0.0, 45.884]], "sites_fractional": [["Ga", 0.0071, 0.4982, 0.6101], ["Ga", 0.1762, 0.831, 0.6115], ["Ga", 0.0057, 0.0054, 0.6107], ["Ga", 0.1766, 0.3387, 0.6086], ["Ga", 0.345, 0.6725, 0.6115], ["Ga", 0.335, 0.1693, 0.6113], ["Ga", 0.5079, 0.5054, 0.6105], ["Ga", 0.676, 0.8383, 0.6144], ["Ga", 0.5063, 0.0139, 0.6126], ["Ga", 0.6737, 0.3402, 0.6103], ["Ga", 0.8436, 0.6707, 0.6094], ["Ga", 0.8358, 0.1642, 0.612], ["N", 0.1748, 0.6651, 0.5967], ["N", 0.3351, 0.0019, 0.5978], ["N", 0.1717, 0.1699, 0.5962], ["N", 0.3434, 0.5067, 0.5964], ["N", 0.5099, 0.8448, 0.5995], ["N", 0.5033, 0.3353, 0.5976], ["N", 0.6756, 0.6723, 0.5978], ["N", 0.8383, 0.0017, 0.5971], ["N", 0.6747, 0.1738, 0.5972], ["N", 0.8427, 0.5039, 0.5963], ["N", 0.0102, 0.8381, 0.5983], ["N", 0.0037, 0.3304, 0.5977], ["Ga", 0.1678, 0.6665, 0.5546], ["Ga", 0.3336, 0.0001, 0.5551], ["Ga", 0.1672, 0.1666, 0.5543], ["Ga", 0.3349, 0.5015, 0.5543], ["Ga", 0.502, 0.8355, 0.556], ["Ga", 0.5001, 0.3333, 0.5549], ["Ga", 0.6678, 0.6681, 0.555], ["Ga", 0.8334, 1.0, 0.5551], ["Ga", 0.6677, 0.1673, 0.5549], ["Ga", 0.8345, 0.5002, 0.5542], ["Ga", 0.0019, 0.8345, 0.555], ["Ga", 0.9996, 0.3322, 0.5548], ["N", 0.0, 0.5, 0.5409], ["N", 0.1667, 0.8333, 0.5409], ["N", 0.0, 0.0, 0.5409], ["N", 0.1667, 0.3333, 0.5409], ["N", 0.3333, 0.6667, 0.5409], ["N", 0.3333, 0.1667, 0.5409], ["N", 0.5, 0.5, 0.5409], ["N", 0.6667, 0.8333, 0.5409], ["N", 0.5, 0.0, 0.5409], ["N", 0.6667, 0.3333, 0.5409], ["N", 0.8333, 0.6667, 0.5409], ["N", 0.8333, 0.1667, 0.5409], ["Ga", 0.0, 0.5, 0.4983], ["Ga", 0.1667, 0.8333, 0.4983], ["Ga", 0.0, 0.0, 0.4983], ["Ga", 0.1667, 0.3333, 0.4983], ["Ga", 0.3333, 0.6667, 0.4983], ["Ga", 0.3333, 0.1667, 0.4983], ["Ga", 0.5, 0.5, 0.4983], ["Ga", 0.6667, 0.8333, 0.4983], ["Ga", 0.5, 0.0, 0.4983], ["Ga", 0.6667, 0.3333, 0.4983], ["Ga", 0.8333, 0.6667, 0.4983], ["Ga", 0.8333, 0.1667, 0.4983], ["N", 0.1667, 0.6667, 0.4843], ["N", 0.3333, 1.0, 0.4843], ["N", 0.1667, 0.1667, 0.4843], ["N", 0.3333, 0.5, 0.4843], ["N", 0.5, 0.8333, 0.4843], ["N", 0.5, 0.3333, 0.4843], ["N", 0.6667, 0.6667, 0.4843], ["N", 0.8333, 1.0, 0.4843], ["N", 0.6667, 0.1667, 0.4843], ["N", 0.8333, 0.5, 0.4843], ["N", 0.0, 0.8333, 0.4843], ["N", 1.0, 0.3333, 0.4843], ["Ga", 0.1667, 0.6667, 0.4417], ["Ga", 0.3333, 1.0, 0.4417], ["Ga", 0.1667, 0.1667, 0.4417], ["Ga", 0.3333, 0.5, 0.4417], ["Ga", 0.5, 0.8333, 0.4417], ["Ga", 0.5, 0.3333, 0.4417], ["Ga", 0.6667, 0.6667, 0.4417], ["Ga", 0.8333, 1.0, 0.4417], ["Ga", 0.6667, 0.1667, 0.4417], ["Ga", 0.8333, 0.5, 0.4417], ["Ga", 0.0, 0.8333, 0.4417], ["Ga", 1.0, 0.3333, 0.4417], ["N", 0.0, 0.5, 0.4277], ["N", 0.1667, 0.8333, 0.4277], ["N", 0.0, 0.0, 0.4277], ["N", 0.1667, 0.3333, 0.4277], ["N", 0.3333, 0.6667, 0.4277], ["N", 0.3333, 0.1667, 0.4277], ["N", 0.5, 0.5, 0.4277], ["N", 0.6667, 0.8333, 0.4277], ["N", 0.5, 0.0, 0.4277], ["N", 0.6667, 0.3333, 0.4277], ["N", 0.8333, 0.6667, 0.4277], ["N", 0.8333, 0.1667, 0.4277], ["Ga", 0.0, 0.5, 0.3851], ["Ga", 0.1667, 0.8333, 0.3851], ["Ga", 0.0, 0.0, 0.3851], ["Ga", 0.1667, 0.3333, 0.3851], ["Ga", 0.3333, 0.6667, 0.3851], ["Ga", 0.3333, 0.1667, 0.3851], ["Ga", 0.5, 0.5, 0.3851], ["Ga", 0.6667, 0.8333, 0.3851], ["Ga", 0.5, 0.0, 0.3851], ["Ga", 0.6667, 0.3333, 0.3851], ["Ga", 0.8333, 0.6667, 0.3851], ["Ga", 0.8333, 0.1667, 0.3851], ["N", 0.1667, 0.6667, 0.3711], ["N", 0.3333, 1.0, 0.3711], ["N", 0.1667, 0.1667, 0.3711], ["N", 0.3333, 0.5, 0.3711], ["N", 0.5, 0.8333, 0.3711], ["N", 0.5, 0.3333, 0.3711], ["N", 0.6667, 0.6667, 0.3711], ["N", 0.8333, 1.0, 0.3711], ["N", 0.6667, 0.1667, 0.3711], ["N", 0.8333, 0.5, 0.3711], ["N", 0.0, 0.8333, 0.3711], ["N", 1.0, 0.3333, 0.3711], ["H", 0.3333, 1.0, 0.3489], ["H", 0.1667, 0.1667, 0.3489], ["H", 0.3333, 0.5, 0.3489], ["H", 0.5, 0.8333, 0.3489], ["H", 0.6667, 0.6667, 0.3489], ["H", 0.6667, 0.1667, 0.3489], ["H", 0.8333, 0.5, 0.3489], ["H", 0.0, 0.8333, 0.3489], ["H", 1.0, 0.3333, 0.3489], ["Ga", 0.9995, 0.4992, 0.0028], ["Ga", 0.1679, 0.8418, 0.0006], ["Ga", 0.9971, 0.0019, 0.0017], ["Ga", 0.1648, 0.3328, 0.9997], ["Ga", 0.3345, 0.6673, 0.0011], ["Ga", 0.3404, 0.1667, 0.001], ["Ga", 0.5009, 0.4989, 0.0053], ["Ga", 0.6627, 0.83, 0.9992], ["Ga", 0.4937, 0.9921, 0.996], ["Ga", 0.6709, 0.3372, 0.0003], ["Ga", 0.8364, 0.6706, 0.0017], ["Ga", 0.8311, 0.1641, 0.9979], ["N", 0.1677, 0.6715, 0.0131], ["N", 0.3363, 0.0004, 0.0147], ["N", 0.1707, 0.1688, 0.0127], ["N", 0.3298, 0.4981, 0.015], ["N", 0.4981, 0.8337, 0.0141], ["N", 0.5039, 0.3328, 0.0156], ["N", 0.6698, 0.6672, 0.0151], ["N", 0.8281, 0.9971, 0.0141], ["N", 0.6624, 0.1638, 0.0111], ["N", 0.8349, 0.5024, 0.0149], ["N", 0.0004, 0.8372, 0.0152], ["N", 0.9987, 0.3312, 0.0145], ["Ga", 0.1673, 0.6682, 0.0565], ["Ga", 0.3347, 0.9999, 0.0566], ["Ga", 0.1678, 0.1674, 0.0563], ["Ga", 0.3318, 0.4997, 0.0573], ["Ga", 0.5002, 0.8344, 0.0563], ["Ga", 0.5007, 0.3324, 0.0576], ["Ga", 0.6682, 0.6682, 0.0573], ["Ga", 0.832, 0.9996, 0.0564], ["Ga", 0.6656, 0.1652, 0.0551], ["Ga", 0.833, 0.5, 0.0573], ["Ga", 0.0003, 0.834, 0.0573], ["Ga", 0.9995, 0.3319, 0.0567], ["N", 0.0, 0.5, 0.0706], ["N", 0.1667, 0.8333, 0.0706], ["N", 0.0, 0.0, 0.0706], ["N", 0.1667, 0.3333, 0.0706], ["N", 0.3333, 0.6667, 0.0706], ["N", 0.3333, 0.1667, 0.0706], ["N", 0.5, 0.5, 0.0706], ["N", 0.6667, 0.8333, 0.0706], ["N", 0.5, 0.0, 0.0706], ["N", 0.6667, 0.3333, 0.0706], ["N", 0.8333, 0.6667, 0.0706], ["N", 0.8333, 0.1667, 0.0706], ["Ga", 0.0, 0.5, 0.1132], ["Ga", 0.1667, 0.8333, 0.1132], ["Ga", 0.0, 0.0, 0.1132], ["Ga", 0.1667, 0.3333, 0.1132], ["Ga", 0.3333, 0.6667, 0.1132], ["Ga", 0.3333, 0.1667, 0.1132], ["Ga", 0.5, 0.5, 0.1132], ["Ga", 0.6667, 0.8333, 0.1132], ["Ga", 0.5, 0.0, 0.1132], ["Ga", 0.6667, 0.3333, 0.1132], ["Ga", 0.8333, 0.6667, 0.1132], ["Ga", 0.8333, 0.1667, 0.1132], ["N", 0.1667, 0.6667, 0.1272], ["N", 0.3333, 1.0, 0.1272], ["N", 0.1667, 0.1667, 0.1272], ["N", 0.3333, 0.5, 0.1272], ["N", 0.5, 0.8333, 0.1272], ["N", 0.5, 0.3333, 0.1272], ["N", 0.6667, 0.6667, 0.1272], ["N", 0.8333, 1.0, 0.1272], ["N", 0.6667, 0.1667, 0.1272], ["N", 0.8333, 0.5, 0.1272], ["N", 0.0, 0.8333, 0.1272], ["N", 1.0, 0.3333, 0.1272], ["Ga", 0.1667, 0.6667, 0.1698], ["Ga", 0.3333, 1.0, 0.1698], ["Ga", 0.1667, 0.1667, 0.1698], ["Ga", 0.3333, 0.5, 0.1698], ["Ga", 0.5, 0.8333, 0.1698], ["Ga", 0.5, 0.3333, 0.1698], ["Ga", 0.6667, 0.6667, 0.1698], ["Ga", 0.8333, 1.0, 0.1698], ["Ga", 0.6667, 0.1667, 0.1698], ["Ga", 0.8333, 0.5, 0.1698], ["Ga", 0.0, 0.8333, 0.1698], ["Ga", 1.0, 0.3333, 0.1698], ["N", 0.0, 0.5, 0.1838], ["N", 0.1667, 0.8333, 0.1838], ["N", 0.0, 0.0, 0.1838], ["N", 0.1667, 0.3333, 0.1838], ["N", 0.3333, 0.6667, 0.1838], ["N", 0.3333, 0.1667, 0.1838], ["N", 0.5, 0.5, 0.1838], ["N", 0.6667, 0.8333, 0.1838], ["N", 0.5, 0.0, 0.1838], ["N", 0.6667, 0.3333, 0.1838], ["N", 0.8333, 0.6667, 0.1838], ["N", 0.8333, 0.1667, 0.1838], ["Ga", 0.0, 0.5, 0.2264], ["Ga", 0.1667, 0.8333, 0.2264], ["Ga", 0.0, 0.0, 0.2264], ["Ga", 0.1667, 0.3333, 0.2264], ["Ga", 0.3333, 0.6667, 0.2264], ["Ga", 0.3333, 0.1667, 0.2264], ["Ga", 0.5, 0.5, 0.2264], ["Ga", 0.6667, 0.8333, 0.2264], ["Ga", 0.5, 0.0, 0.2264], ["Ga", 0.6667, 0.3333, 0.2264], ["Ga", 0.8333, 0.6667, 0.2264], ["Ga", 0.8333, 0.1667, 0.2264], ["N", 0.1667, 0.6667, 0.2404], ["N", 0.3333, 1.0, 0.2404], ["N", 0.1667, 0.1667, 0.2404], ["N", 0.3333, 0.5, 0.2404], ["N", 0.5, 0.8333, 0.2404], ["N", 0.5, 0.3333, 0.2404], ["N", 0.6667, 0.6667, 0.2404], ["N", 0.8333, 1.0, 0.2404], ["N", 0.6667, 0.1667, 0.2404], ["N", 0.8333, 0.5, 0.2404], ["N", 0.0, 0.8333, 0.2404], ["N", 1.0, 0.3333, 0.2404], ["H", 0.3333, 1.0, 0.2626], ["H", 0.1667, 0.1667, 0.2626], ["H", 0.3333, 0.5, 0.2626], ["H", 0.5, 0.8333, 0.2626], ["H", 0.6667, 0.6667, 0.2626], ["H", 0.6667, 0.1667, 0.2626], ["H", 0.8333, 0.5, 0.2626], ["H", 0.0, 0.8333, 0.2626], ["H", 1.0, 0.3333, 0.2626], ["Al", 0.3532, 0.4956, 0.6703], ["Al", 0.1612, 0.9359, 0.7189], ["Al", 0.0008, 0.8584, 0.9461], ["O", 0.4309, 0.5455, 0.7564], ["O", 0.7795, 0.3748, 0.7496], ["O", 0.8109, 0.1498, 0.6524], ["O", 0.3099, 0.1713, 0.6519], ["O", 0.3227, 0.5577, 0.8263], ["O", 0.756, 0.3292, 0.8456], ["O", 0.0207, 0.8905, 0.9084], ["O", 0.745, 0.8235, 0.9008], ["O", 0.5266, 0.5236, 0.6514], ["O", 0.4882, 0.3231, 0.7504], ["Al", 0.4773, 0.5527, 0.8249], ["Al", 0.7427, 0.2091, 0.876], ["Al", 0.0059, 0.5148, 0.8929], ["Al", 0.9176, 0.5085, 0.773], ["O", 0.1627, 0.5735, 0.9137], ["O", 0.3516, 0.7702, 0.7124], ["O", 0.071, 0.2455, 0.6939], ["Al", 0.0655, 0.8501, 0.7717], ["O", 0.7299, 0.7025, 0.753], ["Al", 0.4666, 0.9562, 0.7158], ["Sc", 0.3556, 0.7604, 0.921], ["Al", 0.4857, 0.6198, 0.9488], ["O", 0.131, 0.3261, 0.9577], ["O", 0.2525, 0.8532, 0.9131], ["O", 0.179, 0.2718, 0.764], ["Al", 0.7916, 0.6754, 0.7901], ["O", 0.9034, 0.1958, 0.7515], ["O", 0.9875, 0.0023, 0.9607], ["O", 0.8467, 0.156, 0.9593], ["O", 0.2117, 0.4011, 0.8812], ["O", 0.6919, 0.3805, 0.65], ["Al", 0.0148, 0.2489, 0.8785], ["Al", 0.8251, 0.6758, 0.7262], ["Al", 0.4054, 0.1189, 0.6738], ["O", 0.2186, 0.5183, 0.6901], ["O", 0.3622, 0.8446, 0.8326], ["O", 0.3144, 0.093, 0.9089], ["O", 0.0527, 0.5433, 0.8548], ["Al", 0.5888, 0.7367, 0.8823], ["O", 0.9306, 0.9499, 0.8525], ["O", 0.4024, 0.1789, 0.9622], ["O", 0.6373, 0.1948, 0.7911], ["O", 0.1816, 0.8244, 0.7457], ["Al", 0.3291, 0.0054, 0.9417], ["O", 0.4107, 0.3806, 0.8067], ["O", 0.7125, 0.8529, 0.6532], ["O", 0.6866, 0.5378, 0.7033], ["O", 0.6896, 0.3979, 0.9601], ["Al", 0.1743, 0.1962, 0.6706], ["Al", 0.3243, 0.2325, 0.8294], ["O", 0.9254, 0.6661, 0.7575], ["O", 0.9205, 0.3298, 0.894], ["O", 0.3766, 0.2906, 0.8653], ["O", 0.0234, 0.0347, 0.6503], ["O", 0.9326, 0.8383, 0.7993], ["O", 0.48, 0.8203, 0.8874], ["O", 0.0962, 0.6572, 0.6968], ["O", 0.0524, 0.5146, 0.7468], ["O", 0.5962, 0.8618, 0.766], ["Al", 0.7991, 0.9904, 0.8398], ["O", 0.8395, 0.074, 0.8055], ["O", 0.0122, 0.495, 0.6509], ["O", 0.4538, 0.6045, 0.912], ["O", 0.3718, 0.381, 0.6957], ["O", 0.8901, 0.339, 0.6971], ["Sc", 0.7031, 0.0558, 0.7717], ["Al", 0.909, 0.949, 0.8913], ["Al", 0.181, 0.4803, 0.8484], ["Al", 0.4592, 0.233, 0.891], ["O", 0.5543, 0.0811, 0.7432], ["O", 0.6158, 0.0169, 0.6928], ["Al", 0.5122, 0.3814, 0.7128], ["Sc", 0.0436, 0.1383, 0.7318], ["Al", 0.5982, 0.2455, 0.7575], ["O", 0.3298, 0.9904, 0.7013], ["O", 0.8557, 0.6539, 0.6512], ["O", 0.8553, 0.9823, 0.7026], ["Al", 0.6024, 0.1944, 0.8273], ["O", 0.4327, 0.9395, 0.9575], ["O", 0.625, 0.6499, 0.8022], ["O", 0.3163, 0.6168, 0.9604], ["O", 0.0485, 0.3058, 0.8401], ["O", 0.3686, 0.6636, 0.6515], ["O", 0.0732, 0.9772, 0.7475], ["Al", 0.6819, 0.5256, 0.6641], ["O", 0.4191, 0.1382, 0.8279], ["O", 0.6035, 0.2141, 0.8941], ["Al", 0.8597, 0.5274, 0.9454], ["Al", 0.2617, 0.6914, 0.6776], ["O", 0.6351, 0.839, 0.8457], ["Al", 0.9595, 0.9357, 0.6828], ["Al", 0.9141, 0.3453, 0.7345], ["O", 0.9955, 0.4979, 0.962], ["Al", 0.0563, 0.9561, 0.8262], ["O", 0.4825, 0.4752, 0.9652], ["Al", 0.5162, 0.3511, 0.9482], ["Al", 0.0517, 0.3832, 0.6778], ["Al", 0.9071, 0.4604, 0.8289], ["Al", 0.1404, 0.487, 0.9465], ["O", 0.0099, 0.1288, 0.9071], ["O", 0.959, 0.7915, 0.7007], ["O", 0.5397, 0.2525, 0.6958], ["O", 0.1651, 0.9034, 0.9624], ["O", 0.172, 0.94, 0.8548], ["Al", 0.9869, 0.1523, 0.9443], ["O", 0.4814, 0.3764, 0.9129], ["O", 0.1485, 0.14, 0.8191], ["Al", 0.1835, 0.9364, 0.8921], ["O", 0.9684, 0.4129, 0.798], ["Sc", 0.0308, 0.2476, 0.7982], ["Sc", 0.6982, 0.2266, 0.6751], ["Al", 0.3944, 0.4437, 0.8876], ["Al", 0.177, 0.6757, 0.7305], ["Al", 0.2973, 0.9506, 0.8278], ["O", 0.5094, 0.0884, 0.6491], ["O", 0.5221, 0.5707, 0.8626], ["O", 0.8423, 0.5505, 0.8054], ["Al", 0.5082, 0.8895, 0.8519], ["O", 0.1365, 0.0595, 0.6975], ["O", 0.8978, 0.5621, 0.9097], ["Al", 0.364, 0.3771, 0.7685], ["O", 0.6116, 0.0703, 0.8487], ["O", 0.1753, 0.7841, 0.6508], ["O", 0.6094, 0.7761, 0.9623], ["O", 0.2041, 0.3523, 0.6488], ["O", 0.1783, 0.9198, 0.8011], ["Al", 0.7444, 0.9919, 0.6759], ["Al", 0.0091, 0.6529, 0.6653], ["O", 0.8827, 0.6891, 0.9613], ["O", 0.8338, 0.1067, 0.8696], ["Al", 0.5771, 0.6971, 0.7668]]}, "structure_after_r2scan": {"lattice_angstrom": [[9.567, 5.524, 0.0], [-9.567, 5.524, 0.0], [0.0, 0.0, 45.884]], "sites_fractional": [["Ga", 0.0038, 0.4952, 0.6105], ["Ga", 0.1718, 0.828, 0.6117], ["Ga", 0.0029, 0.0034, 0.6112], ["Ga", 0.1731, 0.3351, 0.6086], ["Ga", 0.3411, 0.6701, 0.6116], ["Ga", 0.3311, 0.1659, 0.6115], ["Ga", 0.5033, 0.5026, 0.6105], ["Ga", 0.672, 0.8357, 0.6141], ["Ga", 0.5024, 0.0108, 0.6126], ["Ga", 0.6706, 0.3378, 0.6104], ["Ga", 0.8395, 0.668, 0.6096], ["Ga", 0.8313, 0.1606, 0.6124], ["N", 0.1713, 0.6624, 0.5968], ["N", 0.3315, 0.999, 0.5977], ["N", 0.1688, 0.1671, 0.5962], ["N", 0.3398, 0.5046, 0.5964], ["N", 0.506, 0.842, 0.5993], ["N", 0.4999, 0.3329, 0.5977], ["N", 0.6719, 0.6692, 0.5978], ["N", 0.8354, 0.9993, 0.5972], ["N", 0.6712, 0.1714, 0.5973], ["N", 0.84, 0.502, 0.5964], ["N", 0.0063, 0.8356, 0.5984], ["N", 0.0002, 0.3274, 0.5978], ["Ga", 0.1676, 0.6661, 0.5548], ["Ga", 0.3331, 0.9998, 0.5552], ["Ga", 0.1669, 0.1663, 0.5544], ["Ga", 0.3346, 0.5013, 0.5544], ["Ga", 0.5015, 0.8353, 0.5561], ["Ga", 0.4996, 0.333, 0.5551], ["Ga", 0.6674, 0.6679, 0.5551], ["Ga", 0.8333, 0.9999, 0.5552], ["Ga", 0.6674, 0.1671, 0.5551], ["Ga", 0.8342, 0.5001, 0.5544], ["Ga", 0.0014, 0.8342, 0.5553], ["Ga", 0.9991, 0.3319, 0.555], ["N", 0.0, 0.5, 0.5409], ["N", 0.1667, 0.8333, 0.5409], ["N", 0.0, 0.0, 0.5409], ["N", 0.1667, 0.3333, 0.5409], ["N", 0.3333, 0.6667, 0.5409], ["N", 0.3333, 0.1667, 0.5409], ["N", 0.5, 0.5, 0.5409], ["N", 0.6667, 0.8333, 0.5409], ["N", 0.5, 0.0, 0.5409], ["N", 0.6667, 0.3333, 0.5409], ["N", 0.8333, 0.6667, 0.5409], ["N", 0.8333, 0.1667, 0.5409], ["Ga", 0.0, 0.5, 0.4983], ["Ga", 0.1667, 0.8333, 0.4983], ["Ga", 0.0, 0.0, 0.4983], ["Ga", 0.1667, 0.3333, 0.4983], ["Ga", 0.3333, 0.6667, 0.4983], ["Ga", 0.3333, 0.1667, 0.4983], ["Ga", 0.5, 0.5, 0.4983], ["Ga", 0.6667, 0.8333, 0.4983], ["Ga", 0.5, 0.0, 0.4983], ["Ga", 0.6667, 0.3333, 0.4983], ["Ga", 0.8333, 0.6667, 0.4983], ["Ga", 0.8333, 0.1667, 0.4983], ["N", 0.1667, 0.6667, 0.4843], ["N", 0.3333, 1.0, 0.4843], ["N", 0.1667, 0.1667, 0.4843], ["N", 0.3333, 0.5, 0.4843], ["N", 0.5, 0.8333, 0.4843], ["N", 0.5, 0.3333, 0.4843], ["N", 0.6667, 0.6667, 0.4843], ["N", 0.8333, 1.0, 0.4843], ["N", 0.6667, 0.1667, 0.4843], ["N", 0.8333, 0.5, 0.4843], ["N", 0.0, 0.8333, 0.4843], ["N", 1.0, 0.3333, 0.4843], ["Ga", 0.1667, 0.6667, 0.4417], ["Ga", 0.3333, 1.0, 0.4417], ["Ga", 0.1667, 0.1667, 0.4417], ["Ga", 0.3333, 0.5, 0.4417], ["Ga", 0.5, 0.8333, 0.4417], ["Ga", 0.5, 0.3333, 0.4417], ["Ga", 0.6667, 0.6667, 0.4417], ["Ga", 0.8333, 1.0, 0.4417], ["Ga", 0.6667, 0.1667, 0.4417], ["Ga", 0.8333, 0.5, 0.4417], ["Ga", 0.0, 0.8333, 0.4417], ["Ga", 1.0, 0.3333, 0.4417], ["N", 0.0, 0.5, 0.4277], ["N", 0.1667, 0.8333, 0.4277], ["N", 0.0, 0.0, 0.4277], ["N", 0.1667, 0.3333, 0.4277], ["N", 0.3333, 0.6667, 0.4277], ["N", 0.3333, 0.1667, 0.4277], ["N", 0.5, 0.5, 0.4277], ["N", 0.6667, 0.8333, 0.4277], ["N", 0.5, 0.0, 0.4277], ["N", 0.6667, 0.3333, 0.4277], ["N", 0.8333, 0.6667, 0.4277], ["N", 0.8333, 0.1667, 0.4277], ["Ga", 0.0, 0.5, 0.3851], ["Ga", 0.1667, 0.8333, 0.3851], ["Ga", 0.0, 0.0, 0.3851], ["Ga", 0.1667, 0.3333, 0.3851], ["Ga", 0.3333, 0.6667, 0.3851], ["Ga", 0.3333, 0.1667, 0.3851], ["Ga", 0.5, 0.5, 0.3851], ["Ga", 0.6667, 0.8333, 0.3851], ["Ga", 0.5, 0.0, 0.3851], ["Ga", 0.6667, 0.3333, 0.3851], ["Ga", 0.8333, 0.6667, 0.3851], ["Ga", 0.8333, 0.1667, 0.3851], ["N", 0.1667, 0.6667, 0.3711], ["N", 0.3333, 1.0, 0.3711], ["N", 0.1667, 0.1667, 0.3711], ["N", 0.3333, 0.5, 0.3711], ["N", 0.5, 0.8333, 0.3711], ["N", 0.5, 0.3333, 0.3711], ["N", 0.6667, 0.6667, 0.3711], ["N", 0.8333, 1.0, 0.3711], ["N", 0.6667, 0.1667, 0.3711], ["N", 0.8333, 0.5, 0.3711], ["N", 0.0, 0.8333, 0.3711], ["N", 1.0, 0.3333, 0.3711], ["H", 0.3333, 1.0, 0.3489], ["H", 0.1667, 0.1667, 0.3489], ["H", 0.3333, 0.5, 0.3489], ["H", 0.5, 0.8333, 0.3489], ["H", 0.6667, 0.6667, 0.3489], ["H", 0.6667, 0.1667, 0.3489], ["H", 0.8333, 0.5, 0.3489], ["H", 0.0, 0.8333, 0.3489], ["H", 1.0, 0.3333, 0.3489], ["Ga", 0.9956, 0.4978, 0.0026], ["Ga", 0.1646, 0.8408, 0.0004], ["Ga", 0.9934, 0.0002, 0.0015], ["Ga", 0.1612, 0.3313, 0.9992], ["Ga", 0.3305, 0.6661, 0.0005], ["Ga", 0.3369, 0.1654, 0.0005], ["Ga", 0.4975, 0.4979, 0.0047], ["Ga", 0.6581, 0.8276, 0.9987], ["Ga", 0.4891, 0.9904, 0.9956], ["Ga", 0.6665, 0.3357, 1.0], ["Ga", 0.8331, 0.669, 0.0018], ["Ga", 0.8269, 0.1625, 0.9978], ["N", 0.1642, 0.6703, 0.013], ["N", 0.3328, 0.9996, 0.0146], ["N", 0.1673, 0.1676, 0.0125], ["N", 0.3266, 0.497, 0.0147], ["N", 0.4944, 0.8324, 0.0139], ["N", 0.5003, 0.3317, 0.0154], ["N", 0.6664, 0.6656, 0.015], ["N", 0.8244, 0.9952, 0.014], ["N", 0.6587, 0.1628, 0.011], ["N", 0.8312, 0.5005, 0.0149], ["N", 0.9974, 0.836, 0.0152], ["N", 0.9958, 0.3302, 0.0143], ["Ga", 0.1671, 0.6681, 0.0563], ["Ga", 0.3344, 0.9999, 0.0565], ["Ga", 0.1674, 0.1673, 0.0561], ["Ga", 0.3313, 0.4994, 0.057], ["Ga", 0.4997, 0.8343, 0.0561], ["Ga", 0.5004, 0.3324, 0.0573], ["Ga", 0.6676, 0.668, 0.0571], ["Ga", 0.8313, 0.9992, 0.0562], ["Ga", 0.665, 0.165, 0.055], ["Ga", 0.8326, 0.4999, 0.0572], ["Ga", 0.0001, 0.8339, 0.0572], ["Ga", 0.9992, 0.3319, 0.0565], ["N", 0.0, 0.5, 0.0706], ["N", 0.1667, 0.8333, 0.0706], ["N", 0.0, 0.0, 0.0706], ["N", 0.1667, 0.3333, 0.0706], ["N", 0.3333, 0.6667, 0.0706], ["N", 0.3333, 0.1667, 0.0706], ["N", 0.5, 0.5, 0.0706], ["N", 0.6667, 0.8333, 0.0706], ["N", 0.5, 0.0, 0.0706], ["N", 0.6667, 0.3333, 0.0706], ["N", 0.8333, 0.6667, 0.0706], ["N", 0.8333, 0.1667, 0.0706], ["Ga", 0.0, 0.5, 0.1132], ["Ga", 0.1667, 0.8333, 0.1132], ["Ga", 0.0, 0.0, 0.1132], ["Ga", 0.1667, 0.3333, 0.1132], ["Ga", 0.3333, 0.6667, 0.1132], ["Ga", 0.3333, 0.1667, 0.1132], ["Ga", 0.5, 0.5, 0.1132], ["Ga", 0.6667, 0.8333, 0.1132], ["Ga", 0.5, 0.0, 0.1132], ["Ga", 0.6667, 0.3333, 0.1132], ["Ga", 0.8333, 0.6667, 0.1132], ["Ga", 0.8333, 0.1667, 0.1132], ["N", 0.1667, 0.6667, 0.1272], ["N", 0.3333, 1.0, 0.1272], ["N", 0.1667, 0.1667, 0.1272], ["N", 0.3333, 0.5, 0.1272], ["N", 0.5, 0.8333, 0.1272], ["N", 0.5, 0.3333, 0.1272], ["N", 0.6667, 0.6667, 0.1272], ["N", 0.8333, 1.0, 0.1272], ["N", 0.6667, 0.1667, 0.1272], ["N", 0.8333, 0.5, 0.1272], ["N", 0.0, 0.8333, 0.1272], ["N", 1.0, 0.3333, 0.1272], ["Ga", 0.1667, 0.6667, 0.1698], ["Ga", 0.3333, 1.0, 0.1698], ["Ga", 0.1667, 0.1667, 0.1698], ["Ga", 0.3333, 0.5, 0.1698], ["Ga", 0.5, 0.8333, 0.1698], ["Ga", 0.5, 0.3333, 0.1698], ["Ga", 0.6667, 0.6667, 0.1698], ["Ga", 0.8333, 1.0, 0.1698], ["Ga", 0.6667, 0.1667, 0.1698], ["Ga", 0.8333, 0.5, 0.1698], ["Ga", 0.0, 0.8333, 0.1698], ["Ga", 1.0, 0.3333, 0.1698], ["N", 0.0, 0.5, 0.1838], ["N", 0.1667, 0.8333, 0.1838], ["N", 0.0, 0.0, 0.1838], ["N", 0.1667, 0.3333, 0.1838], ["N", 0.3333, 0.6667, 0.1838], ["N", 0.3333, 0.1667, 0.1838], ["N", 0.5, 0.5, 0.1838], ["N", 0.6667, 0.8333, 0.1838], ["N", 0.5, 0.0, 0.1838], ["N", 0.6667, 0.3333, 0.1838], ["N", 0.8333, 0.6667, 0.1838], ["N", 0.8333, 0.1667, 0.1838], ["Ga", 0.0, 0.5, 0.2264], ["Ga", 0.1667, 0.8333, 0.2264], ["Ga", 0.0, 0.0, 0.2264], ["Ga", 0.1667, 0.3333, 0.2264], ["Ga", 0.3333, 0.6667, 0.2264], ["Ga", 0.3333, 0.1667, 0.2264], ["Ga", 0.5, 0.5, 0.2264], ["Ga", 0.6667, 0.8333, 0.2264], ["Ga", 0.5, 0.0, 0.2264], ["Ga", 0.6667, 0.3333, 0.2264], ["Ga", 0.8333, 0.6667, 0.2264], ["Ga", 0.8333, 0.1667, 0.2264], ["N", 0.1667, 0.6667, 0.2404], ["N", 0.3333, 1.0, 0.2404], ["N", 0.1667, 0.1667, 0.2404], ["N", 0.3333, 0.5, 0.2404], ["N", 0.5, 0.8333, 0.2404], ["N", 0.5, 0.3333, 0.2404], ["N", 0.6667, 0.6667, 0.2404], ["N", 0.8333, 1.0, 0.2404], ["N", 0.6667, 0.1667, 0.2404], ["N", 0.8333, 0.5, 0.2404], ["N", 0.0, 0.8333, 0.2404], ["N", 1.0, 0.3333, 0.2404], ["H", 0.3333, 1.0, 0.2626], ["H", 0.1667, 0.1667, 0.2626], ["H", 0.3333, 0.5, 0.2626], ["H", 0.5, 0.8333, 0.2626], ["H", 0.6667, 0.6667, 0.2626], ["H", 0.6667, 0.1667, 0.2626], ["H", 0.8333, 0.5, 0.2626], ["H", 0.0, 0.8333, 0.2626], ["H", 1.0, 0.3333, 0.2626], ["Al", 0.3447, 0.4905, 0.6698], ["Al", 0.15, 0.9303, 0.7195], ["Al", 0.9935, 0.8551, 0.9462], ["O", 0.4154, 0.5342, 0.7543], ["O", 0.7613, 0.3666, 0.7497], ["O", 0.7983, 0.1417, 0.6525], ["O", 0.3017, 0.1611, 0.6518], ["O", 0.301, 0.5476, 0.8253], ["O", 0.735, 0.3214, 0.846], ["O", 0.0063, 0.8828, 0.9085], ["O", 0.7266, 0.8132, 0.9002], ["O", 0.519, 0.5187, 0.6515], ["O", 0.4695, 0.3119, 0.75], ["Al", 0.4564, 0.5445, 0.824], ["Al", 0.7217, 0.2015, 0.8764], ["Al", 0.99, 0.5071, 0.8926], ["Al", 0.8986, 0.5017, 0.7732], ["O", 0.1477, 0.5675, 0.9134], ["O", 0.3385, 0.7611, 0.7135], ["O", 0.0608, 0.2402, 0.6937], ["Al", 0.0464, 0.8419, 0.7718], ["O", 0.7132, 0.697, 0.7523], ["Al", 0.4548, 0.9462, 0.7166], ["Sc", 0.342, 0.7524, 0.9204], ["Al", 0.4749, 0.6139, 0.9481], ["O", 0.1209, 0.3206, 0.9572], ["O", 0.2421, 0.8494, 0.9128], ["O", 0.1616, 0.2655, 0.7638], ["Al", 0.7719, 0.6677, 0.7898], ["O", 0.8859, 0.1875, 0.7515], ["O", 0.9788, 0.9981, 0.9607], ["O", 0.8366, 0.1505, 0.9592], ["O", 0.1937, 0.3932, 0.8809], ["O", 0.683, 0.3736, 0.6501], ["Al", 0.9936, 0.239, 0.8781], ["Al", 0.8107, 0.6719, 0.7259], ["Al", 0.3949, 0.1074, 0.6739], ["O", 0.2107, 0.5108, 0.6901], ["O", 0.3456, 0.8364, 0.8309], ["O", 0.2976, 0.0873, 0.9089], ["O", 0.0335, 0.5339, 0.8545], ["Al", 0.5714, 0.7291, 0.8813], ["O", 0.9142, 0.9439, 0.8528], ["O", 0.3961, 0.1762, 0.9616], ["O", 0.6207, 0.1868, 0.7914], ["O", 0.1652, 0.817, 0.7462], ["Al", 0.3211, 0.0016, 0.9412], ["O", 0.3916, 0.3728, 0.8062], ["O", 0.7006, 0.8465, 0.6529], ["O", 0.6721, 0.5297, 0.7033], ["O", 0.682, 0.3957, 0.9599], ["Al", 0.1797, 0.2018, 0.6725], ["Al", 0.3056, 0.2248, 0.829], ["O", 0.9072, 0.6594, 0.7576], ["O", 0.9027, 0.3227, 0.8941], ["O", 0.3597, 0.2838, 0.8649], ["O", 0.0177, 0.0307, 0.6505], ["O", 0.9125, 0.8304, 0.7993], ["O", 0.4603, 0.8095, 0.8861], ["O", 0.0859, 0.6483, 0.6969], ["O", 0.0345, 0.5078, 0.7472], ["O", 0.5762, 0.8521, 0.7642], ["Al", 0.7831, 0.9843, 0.84], ["O", 0.8206, 0.0658, 0.8056], ["O", 0.0042, 0.4884, 0.6512], ["O", 0.4372, 0.5981, 0.9117], ["O", 0.3542, 0.3627, 0.6939], ["O", 0.8783, 0.333, 0.6976], ["Sc", 0.6845, 0.0455, 0.7717], ["Al", 0.8923, 0.9375, 0.8914], ["Al", 0.1614, 0.4701, 0.848], ["Al", 0.4417, 0.2275, 0.891], ["O", 0.5378, 0.0726, 0.7437], ["O", 0.6052, 0.0088, 0.6937], ["Al", 0.4972, 0.3706, 0.7125], ["Sc", 0.027, 0.1304, 0.7318], ["Al", 0.581, 0.2365, 0.7579], ["O", 0.3179, 0.9804, 0.7015], ["O", 0.8472, 0.6467, 0.6512], ["O", 0.8461, 0.9765, 0.7024], ["Al", 0.5827, 0.1869, 0.8274], ["O", 0.4238, 0.9359, 0.9576], ["O", 0.6035, 0.6412, 0.8012], ["O", 0.3049, 0.6107, 0.9602], ["O", 0.0293, 0.2959, 0.84], ["O", 0.3591, 0.6582, 0.6517], ["O", 0.0567, 0.9695, 0.7475], ["Al", 0.6734, 0.5189, 0.6642], ["O", 0.3993, 0.1299, 0.8271], ["O", 0.5857, 0.2087, 0.8958], ["Al", 0.8516, 0.5249, 0.9453], ["Al", 0.2525, 0.6836, 0.6784], ["O", 0.6184, 0.8337, 0.8451], ["Al", 0.9551, 0.9352, 0.6829], ["Al", 0.8972, 0.3382, 0.7351], ["O", 0.9863, 0.4939, 0.9619], ["Al", 0.0381, 0.9476, 0.826], ["O", 0.4749, 0.4713, 0.9648], ["Al", 0.5087, 0.3479, 0.9473], ["Al", 0.0408, 0.3786, 0.679], ["Al", 0.8856, 0.4521, 0.8289], ["Al", 0.1295, 0.4813, 0.9459], ["O", 0.9906, 0.1188, 0.9065], ["O", 0.9485, 0.7872, 0.7008], ["O", 0.5277, 0.2435, 0.6957], ["O", 0.1581, 0.901, 0.9623], ["O", 0.1556, 0.9313, 0.8548], ["Al", 0.9759, 0.1463, 0.9439], ["O", 0.4655, 0.372, 0.9126], ["O", 0.13, 0.1313, 0.8189], ["Al", 0.1692, 0.9298, 0.8921], ["O", 0.9472, 0.4043, 0.7981], ["Sc", 0.0114, 0.2394, 0.798], ["Sc", 0.6877, 0.2186, 0.6756], ["Al", 0.3762, 0.4368, 0.887], ["Al", 0.1621, 0.669, 0.7313], ["Al", 0.279, 0.942, 0.8274], ["O", 0.5009, 0.0788, 0.6494], ["O", 0.5021, 0.5635, 0.8618], ["O", 0.8211, 0.5421, 0.8053], ["Al", 0.4897, 0.8821, 0.8509], ["O", 0.1302, 0.0575, 0.6983], ["O", 0.8858, 0.5588, 0.9095], ["Al", 0.3462, 0.3682, 0.768], ["O", 0.5865, 0.0635, 0.85], ["O", 0.1655, 0.7774, 0.6508], ["O", 0.5989, 0.7684, 0.9623], ["O", 0.2032, 0.3485, 0.6483], ["O", 0.1583, 0.9104, 0.8012], ["Al", 0.733, 0.9837, 0.6761], ["Al", 0.0006, 0.647, 0.6655], ["O", 0.8764, 0.6864, 0.9615], ["O", 0.8126, 0.101, 0.8692], ["Al", 0.558, 0.6878, 0.7654]]}, "definitions": "The barrier for holes is the channel's valence edge less the insulator's, and that for electrons is the insulator's conduction edge less the channel's. By our own rule, the glass's valence edge passes over one filled level for every 20 anions, which in oxides usually puts it 0.2 to 0.7 eV under the highest, and with nitrogen can put it further. Its conduction edge passes over up to as many empty levels that are spread over fewer than ten atoms.", "run_times": ["r²SCAN and HSE06 on the channel's crystal (4 atoms): 11 s on 16 vCPUs (Intel Xeon).", "melt, quench and vibrations of the glass with PET-MAD, 6 runs (125 atoms): 1,288 to 2,532 s each on 4 vCPUs (AMD EPYC, Intel Xeon).", "r²SCAN relaxation of the glass in the DFT code, 6 runs (125 atoms): 91 to 264 s each on 16 vCPUs (AMD EPYC).", "levels of the glass in the DFT code, once with HSE06 and twice with dielectric-dependent PBE0, 6 runs (125 atoms): 146 to 462 s each on 16 vCPUs (AMD EPYC, Intel Xeon).", "melt and quench of the insulator on the channel with PET-MAD, 10 runs (302 atoms): 1,386 to 2,720 s each on 16 vCPUs (AMD EPYC).", "r²SCAN relaxation of the stack in the DFT code, 10 runs (392 atoms): 270 to 1,560 s each on 16 vCPUs (AMD EPYC, Intel Xeon)."]}